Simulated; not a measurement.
{"formula": "CsClF6", "space_group": "R-3m", "property": "elastic stiffness", "method": {"name": "r²SCAN, from the stresses under strains of about 1% with the atoms relaxed, at 0 K", "program": "dft", "known_error": "In our tests of r²SCAN on semiconductors and insulators without moments, the bulk modulus was typically 6% from the measured one (167 crystals), and the shear modulus 4%, mostly too high (57)."}, "notes": ["The constants are the independent ones, in Voigt's notation, with x along a and y in the plane of a and b.", "The first three moduli are a polycrystal's, as Hill's means of Reuss's and Voigt's bounds, and they give the sound speeds and the Debye temperature. The hydrostatic bulk modulus is a single crystal's, in the limit of zero pressure. The minimum conductivity is Cahill's estimate of what vibrations alone would carry in the same solid fully disordered, at high temperature, and isn't the crystal's.", "An elastically stable crystal can still have unstable vibrations.", "The remaining notes are on the crystal's structure and ground state.", "The gap of a halide in r²SCAN is typically 25 to 35% too narrow, by our tests."], "caution": "Some of these results are doubtful; see the notes after them.", "values": {"bulk_modulus_GPa": 13.2, "shear_modulus_GPa": 5.6, "young_modulus_GPa": 14.8, "poisson_ratio": 0.31, "elastically_stable": true, "elastic_constants_GPa": {"C11": 22.1, "C12": 7.5, "C13": 9.6, "C33": 21.0, "C44": 6.6, "C14": -4.1}, "density_g_per_cm3": 3.27, "hydrostatic_bulk_modulus_GPa": 13.2, "bulk_modulus_bounds_GPa": [13.2, 13.2], "shear_modulus_bounds_GPa": [4.6, 6.7], "universal_anisotropy_index": 2.2, "bulk_over_shear_modulus": 2.34, "young_moduli_along_x_y_z_GPa": [13.1, 13.1, 14.8], "linear_compressibilities_along_x_y_z_per_TPa": [26.1, 26.1, 23.8], "longitudinal_sound_speed_km_per_s": 2.51, "transverse_sound_speed_km_per_s": 1.31, "mean_sound_speed_km_per_s": 1.47, "debye_temperature_K": 167, "minimum_lattice_thermal_conductivity_W_per_m_K": 0.42}, "structure": {"cell": {"a": 5.722, "c": 15.165}, "sites": [["Cs", "3a", 0, 0, 0], ["Cl", "3b", 0, 0, 0.5], ["F", "18h", 0.1483, 0.8517, 0.4319]], "relaxed_in": "r²SCAN", "starting_structure": "a calculated one from the Alexandria database"}, "ground_state": {"method": "r²SCAN", "program": "dft", "energy_above_hull_meV_per_atom": 0, "magnetic_order": "none"}, "notes_on_the_results": {"notes": ["The crystal is so anisotropic that its polycrystal's shear modulus, and what follows from that, is only a rough guide."]}, "run_times": {"this_property": ["r²SCAN relaxation in a fixed cell for the elastic constants, 2 runs (8 atoms, 5×5×5 k-mesh): 8 s (3 steps) and 8 s (5 steps) on 16 vCPUs (Intel Xeon).", "r²SCAN relaxation in a fixed cell for the elastic constants, 3 runs (8 atoms, 5×5×5 k-mesh): from 12 s (2 steps) to 29 s (5 steps) on 4 vCPUs (Intel Xeon), summing to 63 s.", "Together these used 8.5 vCPU-minutes."]}}